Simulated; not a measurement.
{"formula": "BaRu(BO3)2", "space_group": "R-3", "property": "electric field gradients and quadrupole couplings", "method": {"name": "r²SCAN", "program": "dft", "known_error": "In our tests on 74 crystals, none a known magnet or with a U, 83 quadrupole couplings lay typically 10% from the measured ones, but small ones can be far off, and in four salts with nearly degenerate d orbitals Fe's Mössbauer splittings were mostly 1.6 to 3 times too large."}, "notes": ["The gradients are for atoms at rest. Vzz is the tensor's principal value of largest size. A coupling is the size of eQVzz/h, for the isotope's tabulated quadrupole moment Q (Stone, IAEA, INDC(NDS)-0833, 2021).", "The gradients are those of the magnetic state, whose order, uneven filling of the orbitals or slight distortion can give a site a gradient or an asymmetry that the structure's symmetry forbids. Where it makes a site's atoms differ, the largest is given. An NQR line leaves out the hyperfine field of that order, which would split it.", "The remaining notes are on the crystal's structure and ground state.", "r²SCAN can choose the wrong magnetic order, or give one to a crystal that really has none."], "caution": "The crystal's structure or ground state is in some doubt; see the notes after the results.", "structure": {"cell": {"a": 5.014, "c": 17.075}, "sites": [["Ba", "3a", 0, 0, 0], ["Ru", "3b", 0, 0, 0.5], ["B", "6c", 0, 0, 0.2288], ["O", "18f", 0.0296, 0.4406, 0.9009]], "relaxed_in": "r²SCAN", "starting_structure": "a calculated one from the Alexandria database"}, "values": {"sites": {"Ba": {"Vzz_1e21_V_per_m2": -4.67, "asymmetry": 0.0, "isotope": "137Ba", "quadrupole_coupling_size_MHz": 26.6, "highest_NQR_line_MHz": 13.3}, "Ru": {"Vzz_1e21_V_per_m2": -21.0, "asymmetry": 0.0, "isotope": "101Ru", "quadrupole_coupling_size_MHz": 234, "highest_NQR_line_MHz": 70.2}, "B": {"Vzz_1e21_V_per_m2": 2.67, "asymmetry": 0.0, "Vzz_axis": "along c", "isotope": "11B", "quadrupole_coupling_size_MHz": 2.62, "highest_NQR_line_MHz": 1.31}, "O": {"Vzz_1e21_V_per_m2": 8.05, "asymmetry": 0.67, "isotope": "17O", "quadrupole_coupling_size_MHz": 4.98, "highest_NQR_line_MHz": 1.39}}}, "ground_state": {"method": "r²SCAN", "program": "dft", "energy_above_hull_meV_per_atom": 71, "magnetic_order": "antiferromagnetic", "kind_of_order_is_decided_in_this_method": false}, "notes_on_the_results": {"notes": ["By Löwdin's projections, B's p orbital along the axis of Vzz holds 0.53 electrons, and the two across it 0.64 each on average. These counts move charge from anions to cations, so they compare only between sites with like neighbours, and to about 0.03 electron. In our tests an imbalance of under 0.2 electron followed the gradient poorly.", "The remaining notes are on the crystal's structure and ground state.", "The magnetic order is undecided, since the lowest states are too close to rank with confidence.", "The gap depends on the order: in r²SCAN and on the same k-points, another state, with a net moment of 2.0 μB per formula unit, has a gap that is 0.07 eV narrower.", "Without a U, the gap in r²SCAN of a compound with moments on an open d shell can be several times too narrow.", "The ground state leaves out spin–orbit coupling, which is strong on Ru, and can change or remove the moments, and with them the order and any gap."]}, "run_times": {"this_property": ["r²SCAN single point with electric field gradients (20 atoms, 200 k-points, spin-polarised): 15 s on 16 vCPUs (AMD EPYC).", "r²SCAN single point (20 atoms, 200 k-points, spin-polarised): 16 s on 16 vCPUs (AMD EPYC).", "Together these used 8.3 vCPU-minutes."]}}